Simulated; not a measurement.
{"formula": "Sc4Pt3Sn", "space_group": "R-3m", "property": "optical response and colour of a metal", "method": {"name": "r²SCAN", "program": "dft", "known_error": "In our tests on 21 metals, its reflectance near 633 nm missed the measured one by 4 percentage points in the median, but by 19 to 28 in copper, TiN and AuAl₂, and in an earlier test by 38 in VN."}, "notes": ["The spectrum is that of independent particles, without local fields or spin–orbit coupling. The free electrons' damping isn't calculated, but taken as 0.1 eV. The transitions between bands are smeared by 0.1 eV, and their lifetimes, which would smooth peaks and dips, are left out.", "A reflectance is a flat surface's at normal incidence, and the colour is that of its mirror reflection in daylight. They and ε are means over polarisations. The film is free-standing and has that mean ε, and the sunlight is AM1.5G. The sphere is far smaller than the wavelength, and a value for a range is a mean over photon energy.", "The lowest plasmon is taken as the first energy at which ε₁ rises through zero with an ε₂ under 2, or under 5 if that zero is sharp. The strongest peak of energy loss can lie far higher. Over 8 eV ε₁ often grazes zero, so the plasmon can be many eV wide, and another zero could have counted. Its energy hasn't been tested against measurement."], "structure": {"cell": {"a": 4.732, "c": 23.292}, "sites": [["Sc", "6c", 0, 0, 0.1172], ["Sc", "6c", 0, 0, 0.3695], ["Pt", "3a", 0, 0, 0], ["Pt", "6c", 0, 0, 0.2399], ["Sn", "3b", 0, 0, 0.5]], "relaxed_in": "r²SCAN", "starting_structure": "a calculated one from the Alexandria database"}, "values": {"unscreened_plasma_energy_of_free_electrons_eV": 4.01, "least_unscreened_plasma_energy_over_polarisations_eV": 3.36, "polarisation_of_plasmon_and_onset": "across c", "lowest_plasmon_eV": 12.92, "interband_onset_eV": null, "reflectance_percent": {"450 nm": 39, "550 nm": 38, "633 nm": 49, "650 nm": 52}, "permittivity_at_633_nm": {"ε1": -2.5, "ε2": 10}, "interband_ε2": {"0.5 eV": 71, "0.75 eV": 54, "1 eV": 41, "1.25 eV": 24, "1.5 eV": 16, "2 eV": 9.6, "3 eV": 10, "5 eV": 13}, "plasmonic_quality_−ε1/ε2_at_633_nm": 0.25, "colour_CIELAB": {"L*": 70, "a*": 8, "b*": 3, "C*": 8}, "sunlight_absorbed_by_an_opaque_piece_percent": 42, "daylight_through_a_10_nm_film_percent": 42, "width_of_hyperbolic_range_eV": 0.0, "absorption_of_a_small_sphere_in_water_um2_per_um3": {"400 to 700 nm": 21, "700 to 1350 nm": 6.2}, "mean_interband_ε2_from_800_to_2500_nm": 38}, "ground_state": {"method": "r²SCAN", "program": "dft", "energy_above_hull_meV_per_atom": 68, "magnetic_order": "none"}, "notes_on_the_results": {"notes": ["The free electrons' plasma energy is 4.01 eV (4.3 across c and 3.4 along c). The plasmon is given for light polarised across c, where the crystal conducts best. That polarisation's ε₁ first rises through zero at 2.16 eV, but with an ε₂ of 7.5 that is too damped to count as a plasmon. The lowest zero that is sharp, or has little loss, is the plasmon at 12.92 eV.", "Up to 8 eV, the mean ε₂ of the transitions between bands has a local peak of 15 at 4.6 eV. For light polarised across c, the ε₂ of the transitions between bands is already over 1 at 0.3 eV, the lowest energy that is looked at, so no onset is given. A clear window, in which it stays under 1 just above the plasmon, is looked for only where the plasmon lies under 5 eV.", "Between 0.5 and 5 eV, a small sphere of it in water absorbs with its most prominent peak at 3.24 eV, where its cross-section for each volume is 25 μm² per μm³ and ε is 0.98 + 10i for the polarisation that absorbs most. By 5 eV that cross-section has risen further, to 40. The sphere's plasmon needs ε₁ near −3.5 and a small ε₂.", "From 0.58 eV to 0.90 eV, ε₁ is negative for one polarisation and positive for another, and that is the widest of several such stretches. But to count as hyperbolic it has to be larger in size than ε₂ in both, and no such range is 0.05 eV wide. Within that stretch it comes nearest at 0.68 eV, where ε is −40 + 62i across c and 12 + 52i along c."]}, "run_times": {"this_property": ["r²SCAN single point with independent-particle optics (8 atoms, 500 k-points, 137 bands, k·p interpolation between the k-points): 86 s on 4 vCPUs (AMD EPYC)."]}}